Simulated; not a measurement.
{"material": "amorphous Al₀.₉Mg₀.₁O₀.₈₈N₀.₃₈ on GaN", "family": "amorphous insulators on GaN and silicon carbide", "design": {"channel": "GaN", "host": "Al", "guest": "Mg", "share": 0.1, "nitrogen": 0.3}, "what": "one cell of amorphous Al₀.₉Mg₀.₁O₀.₈₈N₀.₃₈", "formula": "Al52Mg6N22O51", "method": "Quenched from the melt with the learned potential PET-MAD, which also gave the vibrations, and relaxed with its cell in r²SCAN (our DFT code). The gap with vibrations is from one snapshot, so its difference from the gap at rest is noisy. A gap is at Γ. It passes over one filled level for every 20 anions, and up to as many empty ones that are spread over fewer than ten atoms. The optical permittivity is from r²SCAN in VASP.", "check_against_measurements": {"summary": "Barriers for holes were compared with 18 photoemission values from three groups, mostly of simple oxides on GaN. A change of insulator within one group's values was 0.63 eV off, against 1.03 eV for predicting no change, but among the metal oxides alone it was hardly better than predicting no change. Barriers for electrons failed the same check (1.6 eV off, no better than no change), and oxynitrides, the interface's own dipole and the other properties are unchecked.", "properties": {"barrier for holes": {"bar": "missed, with an error in a change of 0.63 eV, where 0.5 was allowed and predicting no change gives 1.03", "least_change_taken_as_resolved": "0.65 eV"}}, "failed": {"barrier for electrons": "an error in a change of 1.63 eV, against a bar of 0.50 and 1.60 for predicting no change"}}, "known_limit": "Against 12 measured cases on GaN and SiC, ten of this method's conduction edges were within about 0.8 eV, as often high as low. MgO's was about 3 eV too low, and that of an oxide of Al and Ti 1.5 eV too high. So a change in the barrier for electrons between insulators was no better than predicting none.", "caveats": ["By our own rule, a cell is partly crystallised if its cations' strongest Bragg peak is over half a perfect crystal's. Glassy ones have 0.15 to 0.4 of it, and some lie between.", "The hybrid's gaps of these glasses can miss those of real films by about 2 eV either way. Silica's is 9.9 eV against a measured 8.9 (Afanas'ev and Stesmans, 2000), and MgO's barriers on GaN are 2.3 eV for holes and 0.1 for electrons, against a measured 1.2 and 2.8 (Supardan and colleagues, 2019)."], "quench_ps": 14.1, "partly_crystallised": false, "gap_ev": {"r2scan": 3.662, "hse06": 4.531, "dielectric_dependent_pbe0": 5.839, "dielectric_dependent_pbe0_with_vibrations": 5.589}, "cations": {"Al": {"anions_around": 4.115, "median_bond_angstrom": 1.83}, "Mg": {"anions_around": 5.0, "median_bond_angstrom": 2.1}}, "largest_force_left_ev_angstrom": 0.044, "structure_from_learned_potential": {"lattice_angstrom": [[11.511, 0.0, 0.0], [0.0, 11.511, 0.0], [0.0, 0.0, 11.511]], "sites_fractional": [["Al", 0.6608, 0.0656, 0.9799], ["O", 0.386, 0.2803, 0.9792], ["Al", 0.034, 0.7198, 0.4615], ["Al", 0.9408, 0.3463, 0.2184], ["N", 0.5328, 0.3712, 0.1751], ["O", 0.1068, 0.416, 0.7518], ["Al", 0.2552, 0.4462, 0.7053], ["O", 0.3914, 0.6464, 0.4008], ["N", 0.2404, 0.2778, 0.3855], ["O", 0.8485, 0.4508, 0.2705], ["Al", 0.0131, 0.3155, 0.6757], ["Al", 0.2565, 0.1588, 0.2646], ["Al", 0.5487, 0.6412, 0.3748], ["N", 0.5086, 0.7423, 0.7945], ["O", 0.6427, 0.5198, 0.4052], ["O", 0.5511, 0.9842, 0.3716], ["Al", 0.7867, 0.6565, 0.0363], ["Al", 0.5349, 0.0374, 0.2062], ["O", 0.3937, 0.0881, 0.8021], ["O", 0.9728, 0.2277, 0.7995], ["Mg", 0.977, 0.5668, 0.2694], ["Al", 0.8982, 0.1858, 0.0686], ["Al", 0.1254, 0.5131, 0.8753], ["N", 0.7512, 0.5048, 0.0391], ["Al", 0.7811, 0.9632, 0.176], ["Al", 0.2642, 0.6428, 0.3026], ["Al", 0.1022, 0.0584, 0.6414], ["N", 0.1253, 0.6112, 0.3739], ["O", 0.4711, 0.3525, 0.4364], ["O", 0.7837, 0.8868, 0.7603], ["Al", 0.5913, 0.6298, 0.7038], ["Al", 0.8677, 0.9515, 0.5249], ["O", 0.9058, 0.6996, 0.3722], ["N", 0.5803, 0.525, 0.8317], ["Al", 0.2546, 0.8656, 0.5343], ["N", 0.9405, 0.9331, 0.2006], ["N", 0.2851, 0.7356, 0.6174], ["O", 0.2018, 0.2208, 0.895], ["N", 0.1572, 0.0301, 0.2375], ["Al", 0.1196, 0.5057, 0.4956], ["O", 0.3982, 0.1496, 0.5354], ["O", 0.5046, 0.9576, 0.6649], ["O", 0.6936, 0.0798, 0.2274], ["N", 0.305, 0.5145, 0.2078], ["O", 0.1134, 0.0295, 0.7983], ["Al", 0.1631, 0.8955, 0.8531], ["Al", 0.4267, 0.0552, 0.4143], ["Al", 0.2694, 0.5581, 0.0558], ["O", 0.9011, 0.6793, 0.1412], ["O", 0.5439, 0.1178, 0.066], ["Al", 0.7317, 0.8509, 0.907], ["Al", 0.4637, 0.5217, 0.1637], ["Al", 0.5733, 0.4431, 0.5137], ["O", 0.256, 0.7815, 0.2283], ["Al", 0.766, 0.4457, 0.6907], ["Al", 0.8755, 0.786, 0.2482], ["Al", 0.3452, 0.7211, 0.7739], ["O", 0.2438, 0.9896, 0.6229], ["O", 0.6228, 0.7426, 0.4624], ["Mg", 0.7795, 0.6737, 0.5028], ["O", 0.8447, 0.749, 0.9302], ["Mg", 0.0167, 0.7227, 0.9653], ["N", 0.2658, 0.4665, 0.5475], ["N", 0.3181, 0.8526, 0.8677], ["O", 0.9625, 0.9924, 0.6376], ["Al", 0.531, 0.6457, 0.9253], ["Al", 0.5236, 0.27, 0.0447], ["N", 0.9139, 0.1888, 0.2391], ["O", 0.5975, 0.3055, 0.9185], ["N", 0.491, 0.5473, 0.6095], ["Al", 0.3423, 0.3142, 0.519], ["Al", 0.6667, 0.9816, 0.6885], ["O", 0.716, 0.9384, 0.5422], ["Al", 0.2131, 0.3897, 0.2627], ["Al", 0.7258, 0.2433, 0.5855], ["N", 0.6346, 0.3639, 0.6384], ["O", 0.1777, 0.6672, 0.0178], ["O", 0.2024, 0.4397, 0.9868], ["O", 0.8037, 0.4055, 0.8382], ["O", 0.8621, 0.0269, 0.3958], ["Mg", 0.8045, 0.2177, 0.8161], ["Al", 0.07, 0.1483, 0.88], ["O", 0.9887, 0.549, 0.9266], ["Al", 0.3844, 0.0569, 0.6558], ["O", 0.7191, 0.1276, 0.6869], ["Al", 0.7839, 0.1493, 0.3318], ["Al", 0.9313, 0.851, 0.7121], ["N", 0.722, 0.8374, 0.2597], ["Al", 0.2128, 0.9001, 0.3135], ["Al", 0.1116, 0.2436, 0.4743], ["Mg", 0.6925, 0.4846, 0.2242], ["O", 0.2269, 0.2684, 0.1612], ["Al", 0.4657, 0.9096, 0.8176], ["O", 0.7403, 0.595, 0.6525], ["O", 0.1196, 0.8891, 0.0049], ["Al", 0.3501, 0.227, 0.8371], ["Al", 0.0637, 0.9844, 0.108], ["O", 0.1262, 0.2099, 0.628], ["Al", 0.8863, 0.4465, 0.9703], ["Al", 0.5095, 0.417, 0.7297], ["Al", 0.6536, 0.8815, 0.4079], ["O", 0.7117, 0.2249, 0.4371], ["O", 0.7318, 0.9365, 0.0357], ["N", 0.3704, 0.3343, 0.7198], ["O", 0.0687, 0.4198, 0.2449], ["Al", 0.3561, 0.6028, 0.5454], ["O", 0.3254, 0.9379, 0.4153], ["O", 0.1279, 0.8468, 0.4412], ["Al", 0.9981, 0.0599, 0.3125], ["O", 0.9418, 0.3356, 0.0587], ["O", 0.04, 0.3743, 0.5154], ["O", 0.6089, 0.9642, 0.8626], ["O", 0.8562, 0.3288, 0.6348], ["N", 0.7843, 0.1551, 0.9724], ["Al", 0.6711, 0.4345, 0.9221], ["O", 0.6392, 0.7307, 0.0098], ["O", 0.4211, 0.5883, 0.0214], ["N", 0.4202, 0.1409, 0.2781], ["Al", 0.1429, 0.6838, 0.6941], ["O", 0.0535, 0.6201, 0.5863], ["O", 0.5002, 0.8976, 0.1508], ["Al", 0.4823, 0.2876, 0.2984], ["O", 0.908, 0.8002, 0.5602], ["Al", 0.2415, 0.2985, 0.0175], ["O", 0.0283, 0.1096, 0.0233], ["N", 0.2414, 0.5892, 0.788], ["Al", 0.5958, 0.7808, 0.163], ["Mg", 0.27, 0.8094, 0.0519], ["N", 0.5624, 0.6337, 0.2175], ["N", 0.0609, 0.7899, 0.7818], ["O", 0.065, 0.1029, 0.4473]]}, "structure_after_r2scan": {"lattice_angstrom": [[11.361, -0.118, -0.017], [-0.118, 11.565, 0.058], [-0.017, 0.058, 11.572]], "sites_fractional": [["Al", 0.6582, 0.0628, 0.9833], ["O", 0.3859, 0.2833, 0.9786], ["Al", 0.032, 0.7181, 0.4616], ["Al", 0.9392, 0.3445, 0.2168], ["N", 0.5322, 0.3719, 0.1755], ["O", 0.1031, 0.4141, 0.75], ["Al", 0.2528, 0.4471, 0.7027], ["O", 0.392, 0.6477, 0.4], ["N", 0.2434, 0.2795, 0.3847], ["O", 0.8464, 0.4459, 0.2696], ["Al", 0.012, 0.3116, 0.673], ["Al", 0.2577, 0.1599, 0.2665], ["Al", 0.55, 0.6441, 0.3736], ["N", 0.5104, 0.7402, 0.7931], ["O", 0.6513, 0.5296, 0.4098], ["O", 0.551, 0.984, 0.3729], ["Al", 0.7869, 0.6575, 0.0357], ["Al", 0.5328, 0.0357, 0.2085], ["O", 0.3921, 0.0952, 0.8017], ["O", 0.9703, 0.2214, 0.7952], ["Mg", 0.9756, 0.5649, 0.2704], ["Al", 0.8999, 0.1842, 0.0683], ["Al", 0.124, 0.5086, 0.8726], ["N", 0.7504, 0.506, 0.0364], ["Al", 0.7814, 0.9634, 0.1782], ["Al", 0.2633, 0.6441, 0.3023], ["Al", 0.1046, 0.058, 0.6487], ["N", 0.1233, 0.6114, 0.3748], ["O", 0.4746, 0.3567, 0.4362], ["O", 0.7827, 0.8858, 0.7616], ["Al", 0.5936, 0.6308, 0.7039], ["Al", 0.8705, 0.9498, 0.5229], ["O", 0.9029, 0.6961, 0.3723], ["N", 0.5785, 0.5234, 0.8302], ["Al", 0.2537, 0.867, 0.5358], ["N", 0.942, 0.9314, 0.2001], ["N", 0.2852, 0.7357, 0.6167], ["O", 0.199, 0.2256, 0.8941], ["N", 0.1603, 0.0298, 0.2355], ["Al", 0.1171, 0.5053, 0.4948], ["O", 0.4019, 0.1511, 0.5365], ["O", 0.5047, 0.9595, 0.668], ["O", 0.6929, 0.0784, 0.2275], ["N", 0.3043, 0.5166, 0.2088], ["O", 0.1149, 0.0298, 0.8024], ["Al", 0.1656, 0.8952, 0.8528], ["Al", 0.4293, 0.0573, 0.4173], ["Al", 0.2675, 0.5593, 0.0572], ["O", 0.8977, 0.6784, 0.1445], ["O", 0.5404, 0.1158, 0.0676], ["Al", 0.7324, 0.8528, 0.9099], ["Al", 0.4638, 0.5212, 0.1635], ["Al", 0.5771, 0.448, 0.5133], ["O", 0.2554, 0.7834, 0.2309], ["Al", 0.7679, 0.4458, 0.6915], ["Al", 0.8742, 0.7851, 0.2494], ["Al", 0.3443, 0.7203, 0.7734], ["O", 0.2437, 0.9892, 0.6251], ["O", 0.6202, 0.7455, 0.4641], ["Mg", 0.7743, 0.6666, 0.4979], ["O", 0.8481, 0.754, 0.9333], ["Mg", 0.0211, 0.7231, 0.963], ["N", 0.2652, 0.4681, 0.5461], ["N", 0.3207, 0.8509, 0.8663], ["O", 0.9646, 0.9902, 0.6367], ["Al", 0.5312, 0.6429, 0.9232], ["Al", 0.5232, 0.2681, 0.047], ["N", 0.9135, 0.1872, 0.2366], ["O", 0.6029, 0.3009, 0.9235], ["N", 0.4927, 0.5489, 0.608], ["Al", 0.3433, 0.3174, 0.5196], ["Al", 0.6691, 0.982, 0.6881], ["O", 0.7169, 0.9399, 0.544], ["Al", 0.2139, 0.3891, 0.2622], ["Al", 0.7243, 0.2448, 0.5851], ["N", 0.6344, 0.3652, 0.637], ["O", 0.1796, 0.6707, 0.0225], ["O", 0.2004, 0.4407, 0.9877], ["O", 0.8036, 0.4058, 0.8386], ["O", 0.8606, 0.0236, 0.3928], ["Mg", 0.7998, 0.2174, 0.8189], ["Al", 0.0675, 0.1472, 0.8804], ["O", 0.9894, 0.5502, 0.9253], ["Al", 0.3863, 0.0597, 0.6585], ["O", 0.7175, 0.1293, 0.6869], ["Al", 0.784, 0.1478, 0.3323], ["Al", 0.9299, 0.8481, 0.7109], ["N", 0.7205, 0.8375, 0.2626], ["Al", 0.2128, 0.9006, 0.3146], ["Al", 0.1107, 0.2433, 0.4714], ["Mg", 0.6934, 0.4872, 0.2206], ["O", 0.2285, 0.2691, 0.1618], ["Al", 0.4693, 0.9039, 0.8167], ["O", 0.7433, 0.5945, 0.6539], ["O", 0.1219, 0.89, 0.0039], ["Al", 0.3487, 0.2312, 0.8367], ["Al", 0.0664, 0.9834, 0.1067], ["O", 0.1254, 0.208, 0.6246], ["Al", 0.8852, 0.4474, 0.9706], ["Al", 0.5077, 0.4208, 0.7238], ["Al", 0.6541, 0.8831, 0.4095], ["O", 0.7131, 0.2228, 0.4374], ["O", 0.7265, 0.9331, 0.0409], ["N", 0.3681, 0.3364, 0.7163], ["O", 0.0687, 0.419, 0.2446], ["Al", 0.3566, 0.6054, 0.5445], ["O", 0.325, 0.9404, 0.4178], ["O", 0.1262, 0.846, 0.4416], ["Al", 0.9981, 0.0586, 0.3078], ["O", 0.9405, 0.3358, 0.0576], ["O", 0.0392, 0.3715, 0.5132], ["O", 0.6094, 0.9631, 0.8654], ["O", 0.8559, 0.3308, 0.635], ["N", 0.7874, 0.1473, 0.9723], ["Al", 0.669, 0.4341, 0.9209], ["O", 0.6386, 0.7297, 0.0083], ["O", 0.4219, 0.5857, 0.021], ["N", 0.4226, 0.1418, 0.2802], ["Al", 0.1403, 0.6825, 0.6927], ["O", 0.0504, 0.6173, 0.5856], ["O", 0.4964, 0.8954, 0.1526], ["Al", 0.4842, 0.2891, 0.3009], ["O", 0.907, 0.7992, 0.5592], ["Al", 0.24, 0.3, 0.0177], ["O", 0.0313, 0.1102, 0.0248], ["N", 0.2392, 0.5882, 0.7866], ["Al", 0.5958, 0.7818, 0.1623], ["Mg", 0.2742, 0.8124, 0.0543], ["N", 0.5644, 0.6333, 0.2175], ["N", 0.0625, 0.7896, 0.7795], ["O", 0.0637, 0.1056, 0.4388]]}, "run_times": ["r²SCAN and HSE06 on the channel's crystal in our DFT code (4 atoms): 11 s on 16 vCPUs (Intel Xeon).", "melt, quench and vibrations of the glass with PET-MAD, 6 runs (131 atoms): 2,316 to 3,597 s each on 4 vCPUs (AMD EPYC).", "r²SCAN relaxation of the glass in our DFT code, 6 runs (131 atoms): 83 to 249 s each on 16 vCPUs (AMD EPYC, Intel Xeon).", "levels of the glass in our DFT code, once with HSE06 and twice with dielectric-dependent PBE0, 6 runs (131 atoms): 194 to 344 s each on 16 vCPUs (AMD EPYC, Intel Xeon).", "melt and quench of the insulator on the channel with PET-MAD, 10 runs (314 atoms): 769 to 3,253 s each on 16 vCPUs (AMD EPYC, Intel Xeon).", "r²SCAN relaxation of the stack in our DFT code, 10 runs (404 atoms): 302 to 786 s each on 16 vCPUs (AMD EPYC, Intel Xeon)."]}